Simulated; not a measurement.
{"subject": "Diffusion of one In adatom on fcc Co(111)", "series": ["Adatoms on fcc Co(111), in which the adatom changes", "In adatoms on metals' close-packed faces, in which the substrate's metal changes"], "substrate": "The cell has Co₆₄ and one adatom, in 10.06 × 10.06 Å at 60°, and is 21.9 Å high. It was cut from the fcc crystal (a = 3.557 Å in RPBE), with close-packed rows along x, and its lowest 32 atoms are held. In RPBE the slab's moments of over 0.3 μB are all parallel. The clean slab was relaxed in each semilocal method, also from one random shake, which found nothing lower by over 0.02 eV. No other reconstruction was tried, whatever the real face does.", "method": {"RPBE": "Plane-wave PAW in the DFT code, with a cutoff of 420 eV (the middle of a smooth one), 3 × 3 k-points centred on Γ, Gaussian smearing of 0.15 eV extrapolated to zero, and a dipole correction. Spin is collinear, with a free moment. Each site and saddle is converged to 0.03 eV/Å on DFT's own forces, and each saddle's DFT curvature along its path is negative or nearly zero, unless a doubt says otherwise. Forces had an SCF tolerance of 1e-6 eV an atom, which is looser than the default. Each energy had the default, and the program's search for lower electronic states. In a magnetic slab that search keeps the order of the slab's moments.", "r²SCAN+rVV10": "Converged in the same way at its own lattice constant (-1.5%), with a cutoff of 510 eV. Its points began at RPBE's, and it had no search of its own for other sites or paths.", "search": "The learned potential PET-OMat-S v1.0.0, corrected to this case's 13 RPBE points, proposed the structures. From 6 unlike places it found 2 sites and traced 1 path between sites, and 6 exchanges with one surface atom, of which DFT followed the lowest if it came within about 0.6 eV of the hops. Every energy here is DFT's, but which sites a saddle joins, and the stability of each point in other directions, rest on that corrected potential. An exchange that DFT didn't follow can still end far below the adatom's lowest site.", "left_out": "The energies have no zero-point or thermal part, and no spin–orbit coupling. The cell is neutral, and the surface has no defects but those named."}, "known_errors": ["Against 87 measured barriers on flat faces, mostly of metals, r²SCAN+rVV10's median error is 26% (0.08 eV), more often too high than too low, which misses our mark of 20%. Between cases that share an adatom or a substrate and differ by over 0.1 eV, it has the right order in 169 of 186 pairs, with a mean error of 47% of the mean difference. The measurements have errors too, and those of different laboratories sometimes differ severalfold. On the 67 that all three have, the median errors are 25% in r²SCAN+rVV10, 26% in PBEsol and 19% in RPBE.", "Against 26 measured adsorption energies of metal atoms, nearly all on metals, r²SCAN+rVV10's median error is 26% (0.53 eV; always guessing the measured median gives 15%), and it binds too strongly in 21. That misses our mark of 10%.", "A harder search from other starts, begun on another potential, was made for 24 random cases of this sort. It changed none of 31 barriers by over 0.03 eV, and 2 more had a value in only one of the searches. Rearranged structures are only met by chance, and it met one over 0.1 eV below the usual search's lowest in 1 of those cases. In one its lowest site was 1.6 eV (20%) higher.", "In 15 random cases on flat metals, two more layers with a finer k-mesh and more vacuum changed barriers by a mean of 0.01 eV (2% of their mean size) and at most 0.03 eV, and adsorption energies by a mean of 0.04 eV (1% or less of their mean size) and at most 0.14 eV. In 1 case the larger cell gave no barrier. In one more the two cells' lowest sites were unlike structures, 2.8 eV apart.", "In 11 random cases on flat metals, a wider cell changed barriers by a mean of 0.01 eV (3% of their mean size) and at most 0.07 eV, and adsorption energies by a mean of 0.04 eV (1% of their mean size) and at most 0.11 eV. In one more the two cells' lowest sites were unlike structures, 1.1 eV apart."], "meanings": "An adsorption energy is from the clean slab and the free atom, and is negative where the atom binds. A barrier for hopping is the highest saddle on the lowest route that was found from the adatom's lowest site to a copy of it, less that site's energy. A structure counts as rearranged, and not as a site, if an atom of the slab has left its place, or if the adatom lies over 2 Å below where it would touch the slab from above (by covalent radii).", "energies_eV": {"barrier for hopping, in the easiest direction": {"RPBE": 0.021, "r²SCAN+rVV10": 0.049}, "adsorption energy": {"RPBE": -2.452, "r²SCAN+rVV10": -3.313}}, "rates_per_second": {"about": "At 25, 100, 250 and 400 °C, for crossing one copy of that saddle from the site that its barrier counts from, by transition-state theory with no tunnelling or recrossing. Every method takes RPBE's prefactors, which treat the adatom alone, on a held slab, as a quantum harmonic oscillator. The prefactors haven't been checked against measurements, and an error of 0.1 eV in a barrier changes a rate 49-fold at 25 °C and 5.6-fold at 400 °C.", "hopping, in the easiest direction": {"prefactor": "6.0e11, 6.0e11, 6.0e11, 6.0e11 (from vibrations of 0.7, 0.8 and 2.6 THz at the site, and 0.9 and 2.6 THz across the saddle)", "RPBE": "2.6e11, 3.1e11, 3.7e11, 4.2e11", "r²SCAN+rVV10": "8.9e10, 1.3e11, 2.0e11, 2.6e11"}}, "routes_in_RPBE": {"barrier for hopping, in the easiest direction": "Routes of this height span the whole plane. On the corrected potential one of them has 2 moves, of 1.3 and 1.5 Å, and advances by (-2.5, 0.0) Å."}, "sites_and_saddles_in_RPBE": {"lowest site": {"place": "an fcc hollow (above no atom of the second layer)", "nearest_neighbours_A": "1 Co at 2.77, 1 Co at 2.79, 1 Co at 2.83", "height_over_the_clean_slab's_outermost_atom_A": 2.4, "most_displaced_atom_of_the_slab": "Co, by 0.01 Å", "adatom's_Bader_charge_e": 0.36, "adatom's_Hirshfeld_moment_muB_along_the_top_layer's": -0.17, "change_in_the_work_function_eV": -0.47, "atoms_around_the_adatom_A": "In 0.00 0.00 0.00; Co 0.05 1.40 -2.39; Co -1.21 -0.79 -2.39; Co 1.31 -0.78 -2.39; Co -2.46 1.39 -2.39; Co 2.56 1.39 -2.39; Co 0.05 -2.95 -2.39"}, "saddle of the hop": {"energy_over_the_lowest_site_eV": 0.021, "place": "a bridge", "nearest_neighbours_A": "2 Co at 2.74, 1 Co at 3.12", "height_over_the_clean_slab's_outermost_atom_A": 2.42, "most_displaced_atom_of_the_slab": "Co, by 0.03 Å", "adatom's_Bader_charge_e": 0.37, "adatom's_Hirshfeld_moment_muB_along_the_top_layer's": -0.18, "change_in_the_work_function_eV": -0.48, "adatom's_rough_share_of_the_motion_along_the_path": 1.0, "atoms_around_the_adatom_A": "In 0.00 0.00 0.00; Co 0.79 1.01 -2.42; Co -0.49 -1.19 -2.42; Co -1.73 0.99 -2.40; Co 2.02 -1.17 -2.40; Co -0.48 3.17 -2.41; Co -2.99 -1.18 -2.41"}}, "clean_surface": {"work_function_eV": {"RPBE": 4.82, "r²SCAN+rVV10": 5.2}, "top_layer's_d_band_centre_from_the_Fermi_level_eV": {"RPBE": {"Co": -1.34}}, "largest_Hirshfeld_moment_of_an_atom_muB": {"RPBE": 1.76, "r²SCAN+rVV10": 1.86}}, "free_atom": {"moment_muB": {"RPBE": 1.0, "r²SCAN+rVV10": 1.0}}, "run_times": ["r²SCAN+rVV10 relaxation of a bulk metal in the DFT code (1 atoms): 13 s on 8 vCPUs (AMD EPYC).", "r²SCAN+rVV10 relaxation of a clean slab (64 atoms): 470 s on 16 vCPUs (AMD EPYC).", "RPBE relaxation of a bulk metal in the DFT code (1 atoms): 6 s on 8 vCPUs (AMD EPYC).", "RPBE relaxation of a clean slab, 2 runs (64 atoms): 52 to 285 s each on 16 vCPUs (Intel Xeon).", "search for sites and paths on the learned potential PET-OMat-S v1.0.0 (65 atoms): 139 s on 8 vCPUs (AMD EPYC).", "RPBE single points that steer the search in the DFT code, 3 runs (65 atoms): 13 to 18 s each on one H100.", "search for sites and paths on the learned potential PET-OMat-S v1.0.0, corrected to the DFT points so far, 2 runs (65 atoms): 167 to 177 s each on 8 vCPUs (AMD EPYC, Intel Xeon).", "RPBE points that settle a minimum, and its search for lower states, in the DFT code, 2 runs (65 atoms): 26 to 43 s each on one H100.", "RPBE points that settle a saddle, and its search for lower states, in the DFT code (65 atoms): 31 s on one H100.", "RPBE single point of a clean slab, with the search for lower states, in the DFT code (64 atoms): 154 s on 16 vCPUs (AMD EPYC).", "RPBE states of a free atom in the DFT code (1 atoms): 86 s on 8 vCPUs (AMD EPYC).", "RPBE single points for the adatom's vibrations in the DFT code, 2 runs (65 atoms): 22 to 25 s each on one H100.", "r²SCAN+rVV10 single point of a clean slab, with the search for lower states, in the DFT code (64 atoms): 532 s on 16 vCPUs (Intel Xeon).", "r²SCAN+rVV10 states of a free atom in the DFT code (1 atoms): 201 s on 8 vCPUs (AMD EPYC).", "r²SCAN+rVV10 points that settle a minimum, and its search for lower states, in the DFT code, 2 runs (65 atoms): 34 to 35 s each on one H100.", "r²SCAN+rVV10 points that settle a saddle, and its search for lower states, in the DFT code (65 atoms): 68 s on one H100."]}